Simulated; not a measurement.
{"formula": "ZnMo2O7", "space_group": "P2_1", "property": "point defect", "of": {"defect": "Nb on Mo's site", "site": ["Mo", "2a", 0.3853, 0.6155, 0.3385]}, "method": {"name": "r²SCAN supercell at one k-point, searched from several starting structures in PBEsol, relaxed in VASP, given its energies by single points in our DFT code, corrected for its size, and set against HSE06's band edges", "program": "VASP 6.6.1 for the supercells' structures, with our DFT code for their energies, our DFT code for the band edges and the permittivity, and pydefect 0.10.1 for the correction", "known_error": "Twenty-four acceptors' levels were 0.26 eV from measured ones on average, and mostly too deep; formation energies were 0.5 eV off for Schottky and Frenkel pairs, nearly all in halides, and a like calculation of neutral oxygen vacancies was 0.8 eV off. All those tests but the oxygen vacancies' had VASP's energies for the supercells, and not our DFT code's. The cells weren't relaxed again in our DFT code, which would usually change the energies only slightly. A capture's relaxation and emission peak are more sensitive to that."}, "notes": ["This Nb has no valence electron left to give once the defect's charge is −1, so at +1 the further holes are on the host's atoms. Only the nearest neighbours are listed, so longer bonds may be left out. In such a compound of Mo, HSE06's gap may be too wide as well as too narrow, and the levels' depths err with it. The edges' error also passes into the formation energies of charged states, and of those with a shallow or localised carrier.", "The remaining notes are on the crystal's structure and ground state.", "In a wide-gap oxide of Ti, V, Nb, Ta, Mo or W, the gap in r²SCAN is typically 0 to 15% below the measured edge of absorption, by our tests."], "caution": "Some of these results are doubtful; see the notes after them.", "structure": {"cell": {"a": 5.303, "b": 8.843, "c": 7.757, "beta": 84.76}, "sites": [["Zn", "2a", 0.148, 0, 0.3988], ["Mo", "2a", 0.3249, 0.4749, 0.8893], ["Mo", "2a", 0.3853, 0.6155, 0.3385], ["O", "2a", 0.0248, 0.5058, 0.8195], ["O", "2a", 0.1965, 0.4894, 0.4658], ["O", "2a", 0.2543, 0.7882, 0.409], ["O", "2a", 0.3099, 0.0889, 0.5983], ["O", "2a", 0.4023, 0.2853, 0.8654], ["O", "2a", 0.3266, 0.5333, 0.1191], ["O", "2a", 0.4558, 0.0772, 0.244]], "relaxed_in": "r²SCAN", "starting_structure": "a calculated one from the Alexandria database"}, "values": {"host_band_gap_eV": 4.85, "stable_charges": [1, -1], "further_charges_may_be_stable": true, "transition_levels": [{"charges": "+1/-1", "above_valence_band_eV": 1.78, "below_conduction_band_eV": 3.07}], "formation_energy_with_fermi_level_at_valence_band_top_eV": {"+1": null, "0": 2.3, "-1": 4.04}, "formation_energy_with_fermi_level_in_mid_gap_eV": 1.61, "growth_for_these_energies": {"favours_the_defect": "most", "chemical_potentials_from_elements_at_0_K_eV": {"Nb": -7.4, "Mo": -4.98}, "in_equilibrium_with": ["the phases into which the crystal would decompose, in its place", "O₂ gas at 1000 K and 1 bar", "solid MoO₃ from the Materials Project", "solid Nb₁₂MoO₃₃ (structure by analogy)"]}, "capture_of_a_carrier": {"charge_before": 0, "captures": "electron", "zero_phonon_line_eV": 3.11, "relaxation_energy_eV": 1.39, "mean_phonon_energy_meV": 52, "huang_rhys_factor": 26.8, "classical_barrier_to_nonradiative_capture_eV": 0.54, "emission_peak_if_radiative_eV": 1.73, "emission_width_at_300_K_eV": 0.72}}, "ground_state": {"method": "r²SCAN", "program": "our DFT code", "energy_above_hull_meV_per_atom": 52, "magnetic_order": "none"}, "notes_on_the_results": {"notes": ["Charges from +3 to −1 were calculated, in a supercell of 60 atoms whose images lie 9.8 Å apart. There, at one mean-value k-point, away from Γ, VASP relaxed 23 defect structures with PBEsol, and then, with r²SCAN, the best at each charge that the defect held. A relaxation stops, often at its first step in the second functional, once it is predicted to gain under 4 meV more in the first or 8 meV in the second, and that gain is counted. One that runs out of steps may have up to 50 meV left. The size correction (after Kumagai and Oba) uses a static permittivity of 6.3 to 8.3 by axis. Of two sites it is on the one that is lowest at a charge of −1, by 0.03 eV in PBEsol. Its other charges were started only there, and on another site its levels may differ.", "Aligned by the mean electrostatic potential, HSE06's valence-band top lies 0.84 eV below r²SCAN's, and its conduction-band bottom 0.35 eV above r²SCAN's, whose gap is 3.66 eV with the supercell's settings. Unless it is said below, a deep level stays put while those edges move, so its depth changes by that edge's shift.", "The formation energies and levels are from single points in our DFT code with r²SCAN, at the same k-point, on the structures that VASP relaxed: the perfect cell's and the defect's at charges of +3, +2, +1, 0 and −1. The elements' energies are our DFT code's too, as the chemical potentials are. The structures, the spins, the orbitals that decide which states count and the relaxation that follows a capture are VASP's. So are r²SCAN's own gap and band edges above, and the energy by which the perfect crystal traps a carrier, which therefore compares only roughly with the energies here.", "The level (+1/−1) takes more than one electron at once, but there the charge 0 lies 0.05 eV higher, so near that a negative U isn't shown.", "At a charge of −1, it has 4 O at 1.82 to 2.03 Å, where Mo had 4 O at 1.74 to 1.90 Å. At a charge of +1, it has 5 O at 1.78 to 2.02 Å, where Mo had 4 O at 1.74 to 1.90 Å, and lies 0.5 Å off the site, and one O atom has moved 1.3 Å off its site, and two O have formed a bond of 1.52 Å. At a charge of +2, with one unpaired electron and 86% of the atoms' spin on two O, it has 5 O at 1.76 to 2.14 Å, where Mo had 4 O at 1.74 to 1.90 Å, and lies 0.6 Å off the site, and one O atom has moved 1.5 Å off its site, and two O have formed a bond of 1.35 Å.", "These energies put the crystal 52 meV per atom above its competing phases of other formulas, so it is taken as level with them, which narrows the chemical potentials' range or fixes them.", "At a charge of 0 the defect can capture an electron from the conduction-band bottom, which frees 3.11 eV. The atoms then move, by 4.8 amu^½ Å in mass-weighted distance, and give 1.39 eV to phonons, so the emission peaks at 1.73 eV. Of that relaxation, 0.33 eV is the correction for the cell's size, mostly for the ions' polarisation beyond it. The motion and its forces are only those within the cell. By the forces that set off that motion, the phonons' mean energy is 52 meV, and so the Huang–Rhys factor is 27. That makes the band 0.63 eV wide at half its height in the cold, and 0.72 eV at 300 K. The two states' parabolas cross 0.54 eV up, which is the classical barrier to capture without light. Any error in HSE06's gap passes into these energies. This capture is at the level (0/−1), 1.74 eV above the valence-band top and 3.11 eV below the conduction-band bottom. That isn't among the levels above, since the state at a charge of 0 misses being stable by 0.05 eV where it comes nearest. In that state, with one unpaired electron and 83% of the atoms' spin on two O, it has 5 O at 1.81 to 2.17 Å, where Mo had 4 O at 1.74 to 1.90 Å, and lies 0.3 Å off the site. Stiff modes rule the phonons' mean energy, so the Huang–Rhys factor is a lower bound. This isn't the light of a transition within Nb's own d or f shells, which wasn't calculated. The electron is taken from its band's edge, though by this method it first traps itself in this crystal, by 0.72 eV, which would lower the zero-phonon line by as much. In our tests in GaN, this method's emission peaks were 0.15 to 0.9 eV too low.", "At a charge of +1 at least one starting structure didn't settle, or rearranged the whole cell, and is left out. Where Nb has a partly filled d or f shell, its levels are less sure, since r²SCAN misplaces such a shell.", "At a charge of +2 the last hole lies on the host, is repelled by the defect, and is bound by less than the valence-band top moves from r²SCAN to HSE06, so that charge isn't counted. Whether a charge more positive than +1 is stable isn't known, since that turns on an energy that this method can't give.", "O₂ is taken as no richer than at 1000 K and 1 bar, and all else is at 0 K. With the Fermi level less than 0.81 eV below the conduction-band bottom its energy is below zero, so it would form until it had pushed the Fermi level back. No growth is in equilibrium with so unstable a crystal. Its own atoms' chemical potentials are on average 0.05 eV higher than those that are used, and one element's may be many times that, which would shift the formation energies, but not the levels.", "With two or more holes, this defect may have a lower structure than the search found, since two O atoms can then bond, and not every pair was tried. So the values that this is likeliest to change aren't given, and the others are for the structures that were found.", "The remaining notes are on the crystal's structure and ground state.", "The crystal's relaxation moved far from the starting structure."]}, "run_times": {"this_property": ["Our DFT code, r²SCAN single point (20 atoms, 36 k-points): 18 s on 4 vCPUs (AMD EPYC).", "Our DFT code, HSE06 single point with band energies (20 atoms, 20 k-points, bands at 4 k-points): 2.8 min on 16 vCPUs (Intel Xeon).", "Our DFT code, r²SCAN single point with band energies (20 atoms, 60 k-points, bands at 4 k-points): 26 s on 4 vCPUs (AMD EPYC).", "Our DFT code, r²SCAN DFPT Γ-point phonons, permittivity and Born charges with their ground state (20 atoms, 36 k-points, further k-points of its own for the field's response): 78 s on 16 vCPUs (AMD EPYC).", "pydefect, finite-size charge corrections, 26 runs: 2 to 3 s each on 4 vCPUs, summing to 62 s.", "Our DFT code, r²SCAN single point, 6 runs (60 atoms, 1 k-point): from 13 s (charged cell) to 62 s (spin-polarised, charged cell) on 4 vCPUs (Intel Xeon), summing to 3.0 min.", "Its runs, timed or not, include those on the perfect crystal, and any on an element, but not those behind its hull of competing phases."]}}